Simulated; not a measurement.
{"formula": "EuRhF6", "space_group": "Fm-3m", "property": "refractive index and optical absorption", "method": {"name": "r²SCAN by independent particles, moved to HSE06's gap, without excitons, local fields, phonons or spin–orbit coupling", "program": "dft", "known_error": "Our tests don't cover a spectrum that fails its checks."}, "notes": ["Coordinates of k are in the reciprocal axes of the conventional cell.", "The remaining notes are on the crystal's structure and ground state.", "r²SCAN puts Eu's filled 4f levels too high, which narrows the gap of a compound of divalent Eu or closes it, and its volume can be 5% too small. It also binds trivalent Eu too weakly, by about 0.6 eV for each Eu atom beyond its usual error, in our test against measurement.", "Beside the open 4f shell of trivalent Ce, Eu or Yb, the gap in r²SCAN usually opens at the 4f levels, and was 4 to 8 times too narrow in our tests on five oxides.", "r²SCAN can choose the wrong magnetic order, or give one to a crystal that really has none."], "caution": "Some of these results are doubtful; see the notes after them.", "structure": {"cell": {"a": 8.407}, "sites": [["Eu", "4a", 0, 0, 0], ["Rh", "4b", 0.5, 0.5, 0.5], ["F", "24e", 0.2669, 0, 0]], "relaxed_in": "r²SCAN", "starting_structure": "a calculated one from the Alexandria database"}, "values": {"refractive_index_at_589_nm": null, "onset_of_direct_absorption_at_1_per_μm_eV": null}, "ground_state": {"method": "r²SCAN", "program": "dft", "energy_above_hull_meV_per_atom": 77, "magnetic_order": "ferromagnetic"}, "notes_on_the_results": {"notes": ["The unshifted direct gap is under 0.15 eV. The dipoles grow as one over that gap, and a shift doesn't shrink them, so the absorption near the edge can be far too high. So none of the figures in these notes is given as a value.", "Optical spectrum by independent particles, in the DFT code with r²SCAN, without excitons, local fields, phonons or spin–orbit coupling. Every transition is moved up by 2.19 eV, which makes the least direct gap 2.34 eV, as in HSE06. The band gap in HSE06 is 2.27 eV, and without phonons nothing is absorbed between the two.", "The transition across r²SCAN's least direct gap, at a point near k = (0.93, 0.26, 0.04), is weak: its Kane energy 2|p|²/m is 0.02 eV, as a mean over polarisations. That is summed over the 2 transitions within about 0.03 eV of the lowest. No transition at that point up to 3.0 eV higher has a mean Kane energy of 1 eV. But absorption is strong just above that gap, from transitions at other k-points, so this one doesn't describe the edge, which is given no Kane energy.", "Averaged over polarisations, absorption reaches 1 per μm (10⁴ cm⁻¹) at 2.34 eV, which is 0.07 eV above the band gap of 2.27 eV, and 10 per μm at 2.34 eV. At 589 nm (2.10 eV) there is none.", "Up to 9 eV, the mean ε₂, smoothed by 0.1 eV, has 5 peaks, of which the lowest in energy and the most prominent are 0.23 at 3.1 eV, 0.21 at 3.7 eV, 0.66 at 5.7 eV and 3.1 at 8.7 eV.", "With the ions held, the mean permittivity is 3.60 in the static limit, for a long-wave index of 1.90 and a birefringence of 0.077. At 589 nm the mean refractive index is 2.89, with a birefringence of 0.449. The mean index doesn't rise from 656 nm to 486, where it is 2.42 and 1.02, so it has no Abbe number.", "Sunlight (AM1.5G) offers 9.5 mA/cm² above the band gap of 2.27 eV, of which a film 500 nm thick on a mirror, with no reflection at its front, absorbs 7.5 by direct transitions. With only the radiative loss of a perfect absorber with that gap, the film's efficiency would be 13.6%.", "The shift exceeds the gap that it corrects, so the strength of the absorption near the edge is uncertain. In a magnet one shift for all transitions is crude, and those within an ion's own shell, which colour many such crystals, are missing. Its magnetic order, with its orbitals, has less symmetry than the given structure, and so adds to any difference between polarisations. Domains, or warmth, would average that part out. r²SCAN misplaces the f levels of Eu, so the transitions from or to them are unreliable.", "The order of its spins splits polarisations that the given structure makes alike, so the spread of the onsets is unsure, and the birefringence may owe something to that order.", "The remaining notes are on the crystal's structure and ground state.", "Another structure of this formula, one built by analogy with a form of CaRhF₆, in space group R-3, lies 19 meV per atom below the crystal.", "Its Eu has a moment of about 6 μB, which marks it as trivalent, or nearly so. The real trivalent ion has no moment in its ground state, since its orbital moment, which is left out here, cancels its spin. r²SCAN also puts its one empty majority-spin 4f level at or just above the Fermi level, which closes any real gap or makes it far too narrow.", "A distortion to a lower symmetry strains the crystal by up to 0.5%, which is averaged out in the structure that is given."]}, "run_times": {"this_property": ["HSE06 single point with band energies (8 atoms, 4×4×4 k-mesh, bands at 2 k-points, spin-polarised): 37 s on 16 vCPUs (Intel Xeon).", "r²SCAN single point with independent-particle optics (8 atoms, 7×7×7 k-mesh, 88 bands, k·p interpolation between the k-points, spin-polarised): 45 s on 4 vCPUs (Intel Xeon).", "r²SCAN single point with independent-particle optics (8 atoms, 7×7×7 k-mesh, 1 k-point for the optics, 28 empty bands, spin-polarised): 44 s on 4 vCPUs (Intel Xeon).", "Together these used 16 vCPU-minutes."]}}